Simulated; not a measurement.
{"material": "amorphous Zr₀.₆Ga₀.₄O₁.₈ on 4H-SiC", "family": "amorphous insulators on GaN and silicon carbide", "design": {"channel": "4H-SiC", "host": "Zr", "guest": "Ga", "share": 0.4, "nitrogen": 0}, "what": "one periodic stack of amorphous Zr₀.₆Ga₀.₄O₁.₈ and 4H-SiC(0001), with two interfaces", "formula": "Ga14Zr21C120H24O75Si120", "method": "Quenched from the melt with the learned potential PET-MAD, and partly relaxed in r²SCAN with the channel's inner planes held. The barriers use this stack's line-up, HSE06 edges for the channel, and dielectric-dependent PBE0 edges for the vibrating glass. The channel is two mirrored halves, whose backs are capped with hydrogen and face each other across a gap.", "check_against_measurements": {"summary": "Barriers for holes were compared with 18 photoemission values from three groups, mostly of simple oxides on GaN. A change of insulator within one group's values was 0.63 eV off, against 1.03 eV for predicting no change, but among the metal oxides alone it was hardly better than predicting no change. Barriers for electrons failed the same check (1.6 eV off, no better than no change), and oxynitrides, the interface's own dipole and the other properties are unchecked.", "properties": {"barrier for holes": {"bar": "missed, with an error in a change of 0.63 eV, where 0.5 was allowed and predicting no change gives 1.03", "least_change_taken_as_resolved": "0.65 eV"}}, "failed": {"barrier for electrons": "an error in a change of 1.63 eV, against a bar of 0.50 and 1.60 for predicting no change"}}, "known_limit": "Against 12 measured cases on GaN and SiC, ten of this method's conduction edges were within about 0.8 eV, as often high as low. MgO's was about 3 eV too low, and that of an oxide of Al and Ti 1.5 eV too high. So a change in the barrier for electrons between insulators was no better than predicting none.", "caveats": ["By our own rule, a cell is partly crystallised if its cations' strongest Bragg peak is over half a perfect crystal's. Glassy ones have 0.15 to 0.4 of it, and some lie between.", "The hybrid's gaps of these glasses can miss those of real films by about 2 eV either way. Silica's is 9.9 eV against a measured 8.9 (Afanas'ev and Stesmans, 2000), and MgO's barriers on GaN are 2.3 eV for holes and 0.1 for electrons, against a measured 1.2 and 2.8 (Supardan and colleagues, 2019)."], "quench_ps": 13.8, "partly_crystallised": false, "strongest_bragg_peak_of_the_cations": 0.378, "barriers_ev": {"electrons": 0.206, "holes": 2.18}, "r2scan_gap_at_one_k_point_ev": 2.768, "largest_force_left_ev_angstrom": 0.066, "structure_from_learned_potential": {"lattice_angstrom": [[9.228, 5.328, 0.0], [-9.228, 5.328, 0.0], [0.0, 0.0, 43.385]], "sites_fractional": [["Si", 0.9989, 0.5018, 0.6306], ["Si", 0.1652, 0.8336, 0.6328], ["Si", 0.001, 0.0017, 0.632], ["Si", 0.1654, 0.3321, 0.6337], ["Si", 0.3345, 0.6693, 0.6311], ["Si", 0.3343, 0.1698, 0.6324], ["Si", 0.5019, 0.503, 0.6323], ["Si", 0.6695, 0.8364, 0.63], ["Si", 0.4989, 0.9998, 0.6327], ["Si", 0.6684, 0.3358, 0.633], ["Si", 0.8338, 0.6694, 0.6323], ["Si", 0.8356, 0.1705, 0.6315], ["C", 0.167, 0.6687, 0.6173], ["C", 0.333, 0.0016, 0.6183], ["C", 0.1672, 0.1673, 0.6178], ["C", 0.3331, 0.4999, 0.6184], ["C", 0.5015, 0.8358, 0.6167], ["C", 0.5017, 0.3354, 0.6182], ["C", 0.6669, 0.6678, 0.617], ["C", 0.8365, 0.0043, 0.6172], ["C", 0.6667, 0.1682, 0.6184], ["C", 0.8315, 0.5017, 0.6172], ["C", 0.0002, 0.8354, 0.6174], ["C", 0.0015, 0.3352, 0.6172], ["Si", 0.1667, 0.6672, 0.5738], ["Si", 0.333, 0.0002, 0.5743], ["Si", 0.1667, 0.1666, 0.574], ["Si", 0.333, 0.4996, 0.5743], ["Si", 0.5001, 0.8339, 0.5735], ["Si", 0.5004, 0.3337, 0.5741], ["Si", 0.6665, 0.6664, 0.5736], ["Si", 0.8342, 0.001, 0.5736], ["Si", 0.6665, 0.167, 0.5742], ["Si", 0.8325, 0.5002, 0.5738], ["Si", 0.0002, 0.8338, 0.5739], ["Si", 0.0005, 0.3335, 0.5738], ["C", 0.1667, 0.5, 0.5592], ["C", 0.3333, 0.8333, 0.5592], ["C", 0.1667, 1.0, 0.5592], ["C", 0.3333, 0.3333, 0.5592], ["C", 0.5, 0.6667, 0.5592], ["C", 0.5, 0.1667, 0.5592], ["C", 0.6667, 0.5, 0.5592], ["C", 0.8333, 0.8333, 0.5592], ["C", 0.6667, 1.0, 0.5592], ["C", 0.8333, 0.3333, 0.5592], ["C", 0.0, 0.6667, 0.5592], ["C", 0.0, 0.1667, 0.5592], ["Si", 0.1667, 0.5, 0.5156], ["Si", 0.3333, 0.8333, 0.5156], ["Si", 0.1667, 1.0, 0.5156], ["Si", 0.3333, 0.3333, 0.5156], ["Si", 0.5, 0.6667, 0.5156], ["Si", 0.5, 0.1667, 0.5156], ["Si", 0.6667, 0.5, 0.5156], ["Si", 0.8333, 0.8333, 0.5156], ["Si", 0.6667, 1.0, 0.5156], ["Si", 0.8333, 0.3333, 0.5156], ["Si", 0.0, 0.6667, 0.5156], ["Si", 0.0, 0.1667, 0.5156], ["C", 0.1667, 0.6667, 0.501], ["C", 0.3333, 0.0, 0.501], ["C", 0.1667, 0.1667, 0.501], ["C", 0.3333, 0.5, 0.501], ["C", 0.5, 0.8333, 0.501], ["C", 0.5, 0.3333, 0.501], ["C", 0.6667, 0.6667, 0.501], ["C", 0.8333, 0.0, 0.501], ["C", 0.6667, 0.1667, 0.501], ["C", 0.8333, 0.5, 0.501], ["C", 0.0, 0.8333, 0.501], ["C", 0.0, 0.3333, 0.501], ["Si", 0.1667, 0.6667, 0.4575], ["Si", 0.3333, 0.0, 0.4575], ["Si", 0.1667, 0.1667, 0.4575], ["Si", 0.3333, 0.5, 0.4575], ["Si", 0.5, 0.8333, 0.4575], ["Si", 0.5, 0.3333, 0.4575], ["Si", 0.6667, 0.6667, 0.4575], ["Si", 0.8333, 0.0, 0.4575], ["Si", 0.6667, 0.1667, 0.4575], ["Si", 0.8333, 0.5, 0.4575], ["Si", 0.0, 0.8333, 0.4575], ["Si", 0.0, 0.3333, 0.4575], ["C", 1.0, 0.5, 0.4432], ["C", 0.1667, 0.8333, 0.4432], ["C", 0.0, 0.0, 0.4432], ["C", 0.1667, 0.3333, 0.4432], ["C", 0.3333, 0.6667, 0.4432], ["C", 0.3333, 0.1667, 0.4432], ["C", 0.5, 0.5, 0.4432], ["C", 0.6667, 0.8333, 0.4432], ["C", 0.5, 1.0, 0.4432], ["C", 0.6667, 0.3333, 0.4432], ["C", 0.8333, 0.6667, 0.4432], ["C", 0.8333, 0.1667, 0.4432], ["Si", 1.0, 0.5, 0.3995], ["Si", 0.1667, 0.8333, 0.3995], ["Si", 0.0, 0.0, 0.3995], ["Si", 0.1667, 0.3333, 0.3995], ["Si", 0.3333, 0.6667, 0.3995], ["Si", 0.3333, 0.1667, 0.3995], ["Si", 0.5, 0.5, 0.3995], ["Si", 0.6667, 0.8333, 0.3995], ["Si", 0.5, 1.0, 0.3995], ["Si", 0.6667, 0.3333, 0.3995], ["Si", 0.8333, 0.6667, 0.3995], ["Si", 0.8333, 0.1667, 0.3995], ["C", 0.1667, 0.6667, 0.385], ["C", 0.3333, 0.0, 0.385], ["C", 0.1667, 0.1667, 0.385], ["C", 0.3333, 0.5, 0.385], ["C", 0.5, 0.8333, 0.385], ["C", 0.5, 0.3333, 0.385], ["C", 0.6667, 0.6667, 0.385], ["C", 0.8333, 0.0, 0.385], ["C", 0.6667, 0.1667, 0.385], ["C", 0.8333, 0.5, 0.385], ["C", 0.0, 0.8333, 0.385], ["C", 0.0, 0.3333, 0.385], ["H", 0.1667, 0.6667, 0.3603], ["H", 0.3333, 0.0, 0.3603], ["H", 0.1667, 0.1667, 0.3603], ["H", 0.3333, 0.5, 0.3603], ["H", 0.5, 0.8333, 0.3603], ["H", 0.5, 0.3333, 0.3603], ["H", 0.6667, 0.6667, 0.3603], ["H", 0.8333, 0.0, 0.3603], ["H", 0.6667, 0.1667, 0.3603], ["H", 0.8333, 0.5, 0.3603], ["H", 0.0, 0.8333, 0.3603], ["H", 0.0, 0.3333, 0.3603], ["Si", 0.001, 0.5017, 0.9992], ["Si", 0.1683, 0.837, 0.9998], ["Si", 0.998, 0.9998, 0.9992], ["Si", 0.1671, 0.3351, 0.0002], ["Si", 0.3353, 0.6683, 0.9993], ["Si", 0.3345, 0.1695, 0.001], ["Si", 0.5014, 0.5011, 0.9991], ["Si", 0.6666, 0.8365, 0.9986], ["Si", 0.4998, 1.0, 0.0019], ["Si", 0.6694, 0.3356, 0.0002], ["Si", 0.8375, 0.6693, 0.9998], ["Si", 0.8339, 0.1673, 0.9976], ["C", 0.1681, 0.6682, 0.0134], ["C", 0.3336, 0.0025, 0.0151], ["C", 0.1663, 0.1676, 0.0141], ["C", 0.3344, 0.502, 0.0144], ["C", 0.4998, 0.8324, 0.0146], ["C", 0.5019, 0.3351, 0.0145], ["C", 0.6683, 0.6692, 0.013], ["C", 0.8327, 0.0021, 0.0136], ["C", 0.6692, 0.1677, 0.014], ["C", 0.8359, 0.5019, 0.0145], ["C", 0.0021, 0.8363, 0.0146], ["C", 0.9989, 0.3337, 0.0134], ["Si", 0.1668, 0.6667, 0.0576], ["Si", 0.333, 0.0004, 0.0583], ["Si", 0.1665, 0.1667, 0.0579], ["Si", 0.3336, 0.5006, 0.0578], ["Si", 0.4999, 0.8325, 0.0581], ["Si", 0.5004, 0.3338, 0.058], ["Si", 0.6669, 0.6673, 0.0573], ["Si", 0.8331, 0.0006, 0.0574], ["Si", 0.6678, 0.167, 0.0578], ["Si", 0.834, 0.5004, 0.0579], ["Si", 0.0003, 0.8339, 0.0579], ["Si", 0.9993, 0.3331, 0.0575], ["C", 0.1667, 0.5, 0.0724], ["C", 0.3333, 0.8333, 0.0724], ["C", 0.1667, 1.0, 0.0724], ["C", 0.3333, 0.3333, 0.0724], ["C", 0.5, 0.6667, 0.0724], ["C", 0.5, 0.1667, 0.0724], ["C", 0.6667, 0.5, 0.0724], ["C", 0.8333, 0.8333, 0.0724], ["C", 0.6667, 1.0, 0.0724], ["C", 0.8333, 0.3333, 0.0724], ["C", 0.0, 0.6667, 0.0724], ["C", 0.0, 0.1667, 0.0724], ["Si", 0.1667, 0.5, 0.1161], ["Si", 0.3333, 0.8333, 0.1161], ["Si", 0.1667, 1.0, 0.1161], ["Si", 0.3333, 0.3333, 0.1161], ["Si", 0.5, 0.6667, 0.1161], ["Si", 0.5, 0.1667, 0.1161], ["Si", 0.6667, 0.5, 0.1161], ["Si", 0.8333, 0.8333, 0.1161], ["Si", 0.6667, 1.0, 0.1161], ["Si", 0.8333, 0.3333, 0.1161], ["Si", 0.0, 0.6667, 0.1161], ["Si", 0.0, 0.1667, 0.1161], ["C", 0.1667, 0.6667, 0.1306], ["C", 0.3333, 0.0, 0.1306], ["C", 0.1667, 0.1667, 0.1306], ["C", 0.3333, 0.5, 0.1306], ["C", 0.5, 0.8333, 0.1306], ["C", 0.5, 0.3333, 0.1306], ["C", 0.6667, 0.6667, 0.1306], ["C", 0.8333, 0.0, 0.1306], ["C", 0.6667, 0.1667, 0.1306], ["C", 0.8333, 0.5, 0.1306], ["C", 0.0, 0.8333, 0.1306], ["C", 0.0, 0.3333, 0.1306], ["Si", 0.1667, 0.6667, 0.1741], ["Si", 0.3333, 0.0, 0.1741], ["Si", 0.1667, 0.1667, 0.1741], ["Si", 0.3333, 0.5, 0.1741], ["Si", 0.5, 0.8333, 0.1741], ["Si", 0.5, 0.3333, 0.1741], ["Si", 0.6667, 0.6667, 0.1741], ["Si", 0.8333, 0.0, 0.1741], ["Si", 0.6667, 0.1667, 0.1741], ["Si", 0.8333, 0.5, 0.1741], ["Si", 0.0, 0.8333, 0.1741], ["Si", 0.0, 0.3333, 0.1741], ["C", 1.0, 0.5, 0.1885], ["C", 0.1667, 0.8333, 0.1885], ["C", 0.0, 0.0, 0.1885], ["C", 0.1667, 0.3333, 0.1885], ["C", 0.3333, 0.6667, 0.1885], ["C", 0.3333, 0.1667, 0.1885], ["C", 0.5, 0.5, 0.1885], ["C", 0.6667, 0.8333, 0.1885], ["C", 0.5, 1.0, 0.1885], ["C", 0.6667, 0.3333, 0.1885], ["C", 0.8333, 0.6667, 0.1885], ["C", 0.8333, 0.1667, 0.1885], ["Si", 1.0, 0.5, 0.2321], ["Si", 0.1667, 0.8333, 0.2321], ["Si", 0.0, 0.0, 0.2321], ["Si", 0.1667, 0.3333, 0.2321], ["Si", 0.3333, 0.6667, 0.2321], ["Si", 0.3333, 0.1667, 0.2321], ["Si", 0.5, 0.5, 0.2321], ["Si", 0.6667, 0.8333, 0.2321], ["Si", 0.5, 1.0, 0.2321], ["Si", 0.6667, 0.3333, 0.2321], ["Si", 0.8333, 0.6667, 0.2321], ["Si", 0.8333, 0.1667, 0.2321], ["C", 0.1667, 0.6667, 0.2467], ["C", 0.3333, 0.0, 0.2467], ["C", 0.1667, 0.1667, 0.2467], ["C", 0.3333, 0.5, 0.2467], ["C", 0.5, 0.8333, 0.2467], ["C", 0.5, 0.3333, 0.2467], ["C", 0.6667, 0.6667, 0.2467], ["C", 0.8333, 0.0, 0.2467], ["C", 0.6667, 0.1667, 0.2467], ["C", 0.8333, 0.5, 0.2467], ["C", 0.0, 0.8333, 0.2467], ["C", 0.0, 0.3333, 0.2467], ["H", 0.1667, 0.6667, 0.2713], ["H", 0.3333, 0.0, 0.2713], ["H", 0.1667, 0.1667, 0.2713], ["H", 0.3333, 0.5, 0.2713], ["H", 0.5, 0.8333, 0.2713], ["H", 0.5, 0.3333, 0.2713], ["H", 0.6667, 0.6667, 0.2713], ["H", 0.8333, 0.0, 0.2713], ["H", 0.6667, 0.1667, 0.2713], ["H", 0.8333, 0.5, 0.2713], ["H", 0.0, 0.8333, 0.2713], ["H", 0.0, 0.3333, 0.2713], ["Zr", 0.7943, 0.3264, 0.9275], ["O", 0.29, 0.4755, 0.913], ["O", 0.6683, 0.3345, 0.6719], ["O", 0.5963, 0.8797, 0.7171], ["Zr", 0.5306, 0.8864, 0.8072], ["O", 0.5148, 0.5088, 0.6707], ["O", 0.1988, 0.1221, 0.7826], ["O", 0.2027, 0.9378, 0.9072], ["Zr", 0.0005, 0.736, 0.929], ["Zr", 0.3968, 0.8277, 0.7015], ["Zr", 0.0905, 0.9951, 0.873], ["O", 0.1737, 0.6389, 0.8457], ["O", 0.4678, 0.1552, 0.7287], ["Ga", 0.3331, 0.3479, 0.9418], ["Ga", 0.2413, 0.4457, 0.7298], ["O", 0.1404, 0.6596, 0.9064], ["O", 0.7444, 0.3878, 0.7328], ["O", 0.0266, 0.3523, 0.8414], ["Zr", 0.809, 0.0153, 0.7043], ["O", 0.2406, 0.8784, 0.7946], ["O", 0.6093, 0.5293, 0.7275], ["O", 0.6627, 0.8513, 0.9609], ["O", 0.3983, 0.4397, 0.805], ["O", 0.7466, 0.9822, 0.9022], ["Ga", 0.5819, 0.5976, 0.81], ["O", 0.1636, 0.1891, 0.8477], ["O", 0.6422, 0.6444, 0.8521], ["O", 0.9181, 0.1, 0.793], ["O", 0.0609, 0.7895, 0.859], ["O", 0.4886, 0.9913, 0.9647], ["O", 0.5708, 0.6954, 0.9045], ["O", 0.1553, 0.0046, 0.7223], ["Zr", 0.386, 0.0445, 0.9343], ["O", 0.1555, 0.3139, 0.671], ["O", 0.172, 0.3411, 0.9623], ["O", 0.3135, 0.3214, 0.7202], ["O", 0.487, 0.9882, 0.6702], ["O", 0.459, 0.911, 0.8496], ["O", 0.1656, 0.3769, 0.7705], ["Zr", 0.3483, 0.2147, 0.8221], ["Zr", 0.5047, 0.3307, 0.7024], ["Ga", 0.86, 0.9121, 0.8092], ["Ga", 0.7006, 0.4008, 0.8209], ["O", 0.7609, 0.2848, 0.7993], ["O", 0.8368, 0.1743, 0.6702], ["O", 0.8755, 0.5319, 0.8365], ["Zr", 0.2285, 0.4997, 0.8116], ["O", 0.3374, 0.1758, 0.9623], ["O", 0.314, 0.4812, 0.8558], ["O", 0.0121, 0.3768, 0.9076], ["Zr", 0.4755, 0.5005, 0.8813], ["O", 0.7853, 0.2751, 0.8767], ["O", 0.5322, 0.9839, 0.7693], ["Ga", 0.5075, 0.7845, 0.9338], ["O", 0.1548, 0.8283, 0.6706], ["O", 0.683, 0.8432, 0.6674], ["O", 0.3813, 0.6874, 0.7998], ["Zr", 0.6331, 0.0583, 0.8789], ["O", 0.0131, 0.1468, 0.7251], ["Ga", 0.0757, 0.1772, 0.7658], ["Zr", 0.8707, 0.3531, 0.7006], ["O", 0.3953, 0.6274, 0.7234], ["O", 0.0739, 0.4699, 0.7233], ["O", 0.9086, 0.8316, 0.9048], ["O", 0.3376, 0.6693, 0.96], ["O", 0.6638, 0.7956, 0.7991], ["O", 0.3421, 0.681, 0.6685], ["Zr", 0.9985, 0.8212, 0.7005], ["O", 0.0502, 0.1276, 0.9048], ["O", 0.0791, 0.5748, 0.7871], ["O", 0.3377, 0.1877, 0.6707], ["O", 0.9806, 0.4906, 0.6676], ["O", 0.858, 0.6738, 0.9628], ["Zr", 0.1383, 0.3154, 0.8811], ["O", 0.0016, 0.0035, 0.6712], ["O", 0.4919, 0.4916, 0.9619], ["O", 0.466, 0.1821, 0.7886], ["Ga", 0.868, 0.2109, 0.8194], ["O", 0.2501, 0.8096, 0.7336], ["Zr", 0.9773, 0.5035, 0.8718], ["O", 0.9532, 0.6691, 0.736], ["Ga", 0.1652, 0.1678, 0.6958], ["O", 0.946, 0.8146, 0.795], ["O", 0.6828, 0.3372, 0.963], ["O", 0.8595, 0.525, 0.9083], ["Ga", 0.1038, 0.629, 0.7469], ["O", 0.5401, 0.3512, 0.8447], ["Ga", 0.1662, 0.5243, 0.9355], ["Zr", 0.5946, 0.6847, 0.7034], ["O", 0.5791, 0.167, 0.9129], ["O", 0.7134, 0.0476, 0.835], ["Ga", 0.7664, 0.5593, 0.7507], ["O", 0.1745, 0.8466, 0.962], ["O", 0.8407, 0.6819, 0.6698], ["O", 0.2902, 0.0398, 0.852], ["O", 0.6946, 0.5259, 0.7901], ["Ga", 0.7502, 0.808, 0.8813], ["Zr", 0.2674, 0.8281, 0.8729], ["Zr", 0.6371, 0.1924, 0.7594], ["O", 0.3771, 0.3028, 0.9032], ["Ga", 0.8915, 0.0448, 0.9342], ["O", 0.7729, 0.1641, 0.7287], ["Zr", 0.0527, 0.726, 0.813], ["Zr", 0.289, 0.0158, 0.7597], ["O", 0.8129, 0.8291, 0.7187], ["O", 0.8387, 0.1702, 0.9581], ["O", 0.437, 0.8856, 0.9085], ["O", 0.8892, 0.9294, 0.8512], ["O", 0.9876, 0.9943, 0.9619], ["O", 0.0061, 0.5017, 0.9607]]}, "structure_after_r2scan": {"lattice_angstrom": [[9.228, 5.328, 0.0], [-9.228, 5.328, 0.0], [0.0, 0.0, 43.385]], "sites_fractional": [["Si", 0.9978, 0.499, 0.6308], ["Si", 0.1645, 0.8314, 0.6327], ["Si", 0.9999, 0.9992, 0.6318], ["Si", 0.1643, 0.3297, 0.6337], ["Si", 0.3346, 0.6671, 0.631], ["Si", 0.3332, 0.1675, 0.6323], ["Si", 0.5008, 0.5005, 0.6322], ["Si", 0.6684, 0.834, 0.63], ["Si", 0.4976, 0.9974, 0.6324], ["Si", 0.6668, 0.3333, 0.6327], ["Si", 0.8333, 0.6671, 0.6319], ["Si", 0.8341, 0.1679, 0.6313], ["C", 0.1665, 0.6664, 0.6176], ["C", 0.3319, 0.9998, 0.6183], ["C", 0.1663, 0.1653, 0.6177], ["C", 0.3322, 0.4978, 0.6184], ["C", 0.501, 0.8339, 0.6167], ["C", 0.5005, 0.3334, 0.6181], ["C", 0.6663, 0.6658, 0.617], ["C", 0.8353, 0.0021, 0.6173], ["C", 0.6657, 0.166, 0.6183], ["C", 0.8311, 0.4996, 0.6172], ["C", 0.9998, 0.8335, 0.6174], ["C", 0.0006, 0.3331, 0.6173], ["Si", 0.1665, 0.6667, 0.5739], ["Si", 0.3327, 0.9998, 0.5742], ["Si", 0.1665, 0.1662, 0.574], ["Si", 0.3328, 0.4992, 0.5742], ["Si", 0.5, 0.8335, 0.5735], ["Si", 0.5003, 0.3334, 0.5741], ["Si", 0.6663, 0.666, 0.5736], ["Si", 0.8341, 0.0007, 0.5736], ["Si", 0.6663, 0.1665, 0.5741], ["Si", 0.8324, 0.4997, 0.5738], ["Si", 0.0002, 0.8335, 0.5738], ["Si", 0.0004, 0.3331, 0.5738], ["C", 0.1667, 0.5, 0.5592], ["C", 0.3333, 0.8333, 0.5592], ["C", 0.1667, 1.0, 0.5592], ["C", 0.3333, 0.3333, 0.5592], ["C", 0.5, 0.6667, 0.5592], ["C", 0.5, 0.1667, 0.5592], ["C", 0.6667, 0.5, 0.5592], ["C", 0.8333, 0.8333, 0.5592], ["C", 0.6667, 1.0, 0.5592], ["C", 0.8333, 0.3333, 0.5592], ["C", 0.0, 0.6667, 0.5592], ["C", 0.0, 0.1667, 0.5592], ["Si", 0.1667, 0.5, 0.5156], ["Si", 0.3333, 0.8333, 0.5156], ["Si", 0.1667, 1.0, 0.5156], ["Si", 0.3333, 0.3333, 0.5156], ["Si", 0.5, 0.6667, 0.5156], ["Si", 0.5, 0.1667, 0.5156], ["Si", 0.6667, 0.5, 0.5156], ["Si", 0.8333, 0.8333, 0.5156], ["Si", 0.6667, 1.0, 0.5156], ["Si", 0.8333, 0.3333, 0.5156], ["Si", 0.0, 0.6667, 0.5156], ["Si", 0.0, 0.1667, 0.5156], ["C", 0.1667, 0.6667, 0.501], ["C", 0.3333, 0.0, 0.501], ["C", 0.1667, 0.1667, 0.501], ["C", 0.3333, 0.5, 0.501], ["C", 0.5, 0.8333, 0.501], ["C", 0.5, 0.3333, 0.501], ["C", 0.6667, 0.6667, 0.501], ["C", 0.8333, 0.0, 0.501], ["C", 0.6667, 0.1667, 0.501], ["C", 0.8333, 0.5, 0.501], ["C", 0.0, 0.8333, 0.501], ["C", 0.0, 0.3333, 0.501], ["Si", 0.1667, 0.6667, 0.4575], ["Si", 0.3333, 0.0, 0.4575], ["Si", 0.1667, 0.1667, 0.4575], ["Si", 0.3333, 0.5, 0.4575], ["Si", 0.5, 0.8333, 0.4575], ["Si", 0.5, 0.3333, 0.4575], ["Si", 0.6667, 0.6667, 0.4575], ["Si", 0.8333, 0.0, 0.4575], ["Si", 0.6667, 0.1667, 0.4575], ["Si", 0.8333, 0.5, 0.4575], ["Si", 0.0, 0.8333, 0.4575], ["Si", 0.0, 0.3333, 0.4575], ["C", 1.0, 0.5, 0.4432], ["C", 0.1667, 0.8333, 0.4432], ["C", 0.0, 0.0, 0.4432], ["C", 0.1667, 0.3333, 0.4432], ["C", 0.3333, 0.6667, 0.4432], ["C", 0.3333, 0.1667, 0.4432], ["C", 0.5, 0.5, 0.4432], ["C", 0.6667, 0.8333, 0.4432], ["C", 0.5, 1.0, 0.4432], ["C", 0.6667, 0.3333, 0.4432], ["C", 0.8333, 0.6667, 0.4432], ["C", 0.8333, 0.1667, 0.4432], ["Si", 1.0, 0.5, 0.3995], ["Si", 0.1667, 0.8333, 0.3995], ["Si", 0.0, 0.0, 0.3995], ["Si", 0.1667, 0.3333, 0.3995], ["Si", 0.3333, 0.6667, 0.3995], ["Si", 0.3333, 0.1667, 0.3995], ["Si", 0.5, 0.5, 0.3995], ["Si", 0.6667, 0.8333, 0.3995], ["Si", 0.5, 1.0, 0.3995], ["Si", 0.6667, 0.3333, 0.3995], ["Si", 0.8333, 0.6667, 0.3995], ["Si", 0.8333, 0.1667, 0.3995], ["C", 0.1667, 0.6667, 0.385], ["C", 0.3333, 0.0, 0.385], ["C", 0.1667, 0.1667, 0.385], ["C", 0.3333, 0.5, 0.385], ["C", 0.5, 0.8333, 0.385], ["C", 0.5, 0.3333, 0.385], ["C", 0.6667, 0.6667, 0.385], ["C", 0.8333, 0.0, 0.385], ["C", 0.6667, 0.1667, 0.385], ["C", 0.8333, 0.5, 0.385], ["C", 0.0, 0.8333, 0.385], ["C", 0.0, 0.3333, 0.385], ["H", 0.1667, 0.6667, 0.3603], ["H", 0.3333, 0.0, 0.3603], ["H", 0.1667, 0.1667, 0.3603], ["H", 0.3333, 0.5, 0.3603], ["H", 0.5, 0.8333, 0.3603], ["H", 0.5, 0.3333, 0.3603], ["H", 0.6667, 0.6667, 0.3603], ["H", 0.8333, 0.0, 0.3603], ["H", 0.6667, 0.1667, 0.3603], ["H", 0.8333, 0.5, 0.3603], ["H", 0.0, 0.8333, 0.3603], ["H", 0.0, 0.3333, 0.3603], ["Si", 0.0002, 0.5006, 0.9993], ["Si", 0.167, 0.8351, 0.9999], ["Si", 0.9968, 0.9981, 0.9993], ["Si", 0.1659, 0.3333, 0.0004], ["Si", 0.334, 0.6666, 0.9995], ["Si", 0.3337, 0.1678, 0.0009], ["Si", 0.4999, 0.499, 0.999], ["Si", 0.6656, 0.8351, 0.9988], ["Si", 0.4988, 0.9984, 0.0018], ["Si", 0.6684, 0.3341, 0.0002], ["Si", 0.8361, 0.6675, 0.9999], ["Si", 0.8329, 0.166, 0.9979], ["C", 0.1673, 0.667, 0.0135], ["C", 0.3328, 0.001, 0.0149], ["C", 0.1655, 0.166, 0.014], ["C", 0.3334, 0.5005, 0.0143], ["C", 0.4991, 0.8314, 0.0146], ["C", 0.5012, 0.3338, 0.0144], ["C", 0.6672, 0.6677, 0.0128], ["C", 0.8319, 0.0008, 0.0136], ["C", 0.668, 0.1663, 0.0139], ["C", 0.8347, 0.5004, 0.0144], ["C", 0.0009, 0.8347, 0.0146], ["C", 0.9983, 0.3327, 0.0134], ["Si", 0.1666, 0.6664, 0.0576], ["Si", 0.3328, 0.0002, 0.0583], ["Si", 0.1663, 0.1663, 0.0578], ["Si", 0.3335, 0.5003, 0.0578], ["Si", 0.4997, 0.8323, 0.058], ["Si", 0.5003, 0.3335, 0.0579], ["Si", 0.6666, 0.6668, 0.0572], ["Si", 0.8328, 0.0002, 0.0575], ["Si", 0.6675, 0.1666, 0.0578], ["Si", 0.8338, 0.5001, 0.0579], ["Si", 0.0002, 0.8337, 0.0579], ["Si", 0.9992, 0.3329, 0.0576], ["C", 0.1667, 0.5, 0.0724], ["C", 0.3333, 0.8333, 0.0724], ["C", 0.1667, 1.0, 0.0724], ["C", 0.3333, 0.3333, 0.0724], ["C", 0.5, 0.6667, 0.0724], ["C", 0.5, 0.1667, 0.0724], ["C", 0.6667, 0.5, 0.0724], ["C", 0.8333, 0.8333, 0.0724], ["C", 0.6667, 1.0, 0.0724], ["C", 0.8333, 0.3333, 0.0724], ["C", 0.0, 0.6667, 0.0724], ["C", 0.0, 0.1667, 0.0724], ["Si", 0.1667, 0.5, 0.1161], ["Si", 0.3333, 0.8333, 0.1161], ["Si", 0.1667, 1.0, 0.1161], ["Si", 0.3333, 0.3333, 0.1161], ["Si", 0.5, 0.6667, 0.1161], ["Si", 0.5, 0.1667, 0.1161], ["Si", 0.6667, 0.5, 0.1161], ["Si", 0.8333, 0.8333, 0.1161], ["Si", 0.6667, 1.0, 0.1161], ["Si", 0.8333, 0.3333, 0.1161], ["Si", 0.0, 0.6667, 0.1161], ["Si", 0.0, 0.1667, 0.1161], ["C", 0.1667, 0.6667, 0.1306], ["C", 0.3333, 0.0, 0.1306], ["C", 0.1667, 0.1667, 0.1306], ["C", 0.3333, 0.5, 0.1306], ["C", 0.5, 0.8333, 0.1306], ["C", 0.5, 0.3333, 0.1306], ["C", 0.6667, 0.6667, 0.1306], ["C", 0.8333, 0.0, 0.1306], ["C", 0.6667, 0.1667, 0.1306], ["C", 0.8333, 0.5, 0.1306], ["C", 0.0, 0.8333, 0.1306], ["C", 0.0, 0.3333, 0.1306], ["Si", 0.1667, 0.6667, 0.1741], ["Si", 0.3333, 0.0, 0.1741], ["Si", 0.1667, 0.1667, 0.1741], ["Si", 0.3333, 0.5, 0.1741], ["Si", 0.5, 0.8333, 0.1741], ["Si", 0.5, 0.3333, 0.1741], ["Si", 0.6667, 0.6667, 0.1741], ["Si", 0.8333, 0.0, 0.1741], ["Si", 0.6667, 0.1667, 0.1741], ["Si", 0.8333, 0.5, 0.1741], ["Si", 0.0, 0.8333, 0.1741], ["Si", 0.0, 0.3333, 0.1741], ["C", 1.0, 0.5, 0.1885], ["C", 0.1667, 0.8333, 0.1885], ["C", 0.0, 0.0, 0.1885], ["C", 0.1667, 0.3333, 0.1885], ["C", 0.3333, 0.6667, 0.1885], ["C", 0.3333, 0.1667, 0.1885], ["C", 0.5, 0.5, 0.1885], ["C", 0.6667, 0.8333, 0.1885], ["C", 0.5, 1.0, 0.1885], ["C", 0.6667, 0.3333, 0.1885], ["C", 0.8333, 0.6667, 0.1885], ["C", 0.8333, 0.1667, 0.1885], ["Si", 1.0, 0.5, 0.2321], ["Si", 0.1667, 0.8333, 0.2321], ["Si", 0.0, 0.0, 0.2321], ["Si", 0.1667, 0.3333, 0.2321], ["Si", 0.3333, 0.6667, 0.2321], ["Si", 0.3333, 0.1667, 0.2321], ["Si", 0.5, 0.5, 0.2321], ["Si", 0.6667, 0.8333, 0.2321], ["Si", 0.5, 1.0, 0.2321], ["Si", 0.6667, 0.3333, 0.2321], ["Si", 0.8333, 0.6667, 0.2321], ["Si", 0.8333, 0.1667, 0.2321], ["C", 0.1667, 0.6667, 0.2467], ["C", 0.3333, 0.0, 0.2467], ["C", 0.1667, 0.1667, 0.2467], ["C", 0.3333, 0.5, 0.2467], ["C", 0.5, 0.8333, 0.2467], ["C", 0.5, 0.3333, 0.2467], ["C", 0.6667, 0.6667, 0.2467], ["C", 0.8333, 0.0, 0.2467], ["C", 0.6667, 0.1667, 0.2467], ["C", 0.8333, 0.5, 0.2467], ["C", 0.0, 0.8333, 0.2467], ["C", 0.0, 0.3333, 0.2467], ["H", 0.1667, 0.6667, 0.2713], ["H", 0.3333, 0.0, 0.2713], ["H", 0.1667, 0.1667, 0.2713], ["H", 0.3333, 0.5, 0.2713], ["H", 0.5, 0.8333, 0.2713], ["H", 0.5, 0.3333, 0.2713], ["H", 0.6667, 0.6667, 0.2713], ["H", 0.8333, 0.0, 0.2713], ["H", 0.6667, 0.1667, 0.2713], ["H", 0.8333, 0.5, 0.2713], ["H", 0.0, 0.8333, 0.2713], ["H", 0.0, 0.3333, 0.2713], ["Zr", 0.7893, 0.3183, 0.9278], ["O", 0.2875, 0.4739, 0.9133], ["O", 0.6651, 0.3305, 0.6716], ["O", 0.5889, 0.8731, 0.7165], ["Zr", 0.5256, 0.876, 0.8072], ["O", 0.5122, 0.504, 0.6706], ["O", 0.1925, 0.113, 0.7829], ["O", 0.1956, 0.9283, 0.907], ["Zr", 0.9969, 0.7277, 0.9294], ["Zr", 0.3902, 0.8252, 0.701], ["Zr", 0.0856, 0.9861, 0.873], ["O", 0.1667, 0.6295, 0.8453], ["O", 0.4609, 0.1449, 0.7286], ["Ga", 0.329, 0.3428, 0.9423], ["Ga", 0.2348, 0.4369, 0.7296], ["O", 0.1373, 0.6528, 0.9062], ["O", 0.7315, 0.3774, 0.7321], ["O", 0.0218, 0.3411, 0.8417], ["Zr", 0.8029, 0.0074, 0.7039], ["O", 0.2333, 0.8707, 0.7946], ["O", 0.6024, 0.5241, 0.7274], ["O", 0.662, 0.8503, 0.9608], ["O", 0.393, 0.4298, 0.8058], ["O", 0.7433, 0.9772, 0.9023], ["Ga", 0.5774, 0.5854, 0.8104], ["O", 0.1601, 0.1799, 0.8483], ["O", 0.6359, 0.6336, 0.8527], ["O", 0.9129, 0.0889, 0.793], ["O", 0.0579, 0.7834, 0.8577], ["O", 0.4865, 0.9878, 0.9645], ["O", 0.5659, 0.6947, 0.9044], ["O", 0.1499, 0.9985, 0.722], ["Zr", 0.3789, 0.0354, 0.9344], ["O", 0.1533, 0.3095, 0.6709], ["O", 0.1688, 0.337, 0.9624], ["O", 0.3096, 0.314, 0.7202], ["O", 0.485, 0.9849, 0.67], ["O", 0.4541, 0.8972, 0.8498], ["O", 0.1619, 0.3677, 0.7707], ["Zr", 0.3447, 0.2043, 0.8224], ["Zr", 0.5019, 0.324, 0.7025], ["Ga", 0.8545, 0.9005, 0.8088], ["Ga", 0.6969, 0.3887, 0.8208], ["O", 0.7562, 0.2728, 0.799], ["O", 0.8341, 0.17, 0.6701], ["O", 0.87, 0.521, 0.8366], ["Zr", 0.224, 0.4906, 0.8117], ["O", 0.3359, 0.1721, 0.962], ["O", 0.309, 0.475, 0.8562], ["O", 0.0098, 0.37, 0.9078], ["Zr", 0.469, 0.4984, 0.8823], ["O", 0.781, 0.2665, 0.8773], ["O", 0.5289, 0.974, 0.7693], ["Ga", 0.5049, 0.7831, 0.9344], ["O", 0.1545, 0.8246, 0.6707], ["O", 0.6814, 0.8389, 0.6675], ["O", 0.3752, 0.6775, 0.7996], ["Zr", 0.627, 0.0499, 0.879], ["O", 0.0077, 0.1398, 0.725], ["Ga", 0.0704, 0.1681, 0.7656], ["Zr", 0.8635, 0.3461, 0.6999], ["O", 0.3866, 0.62, 0.7239], ["O", 0.0649, 0.4588, 0.7235], ["O", 0.9035, 0.8203, 0.9043], ["O", 0.3354, 0.6667, 0.9601], ["O", 0.6572, 0.7835, 0.7998], ["O", 0.3469, 0.6785, 0.6687], ["Zr", 0.9943, 0.814, 0.7003], ["O", 0.0416, 0.117, 0.9049], ["O", 0.0737, 0.5657, 0.7866], ["O", 0.3359, 0.1834, 0.6707], ["O", 0.9788, 0.4864, 0.668], ["O", 0.8552, 0.6703, 0.9627], ["Zr", 0.1367, 0.3061, 0.882], ["O", 0.9994, 0.9985, 0.6711], ["O", 0.489, 0.4877, 0.9617], ["O", 0.4587, 0.1699, 0.7884], ["Ga", 0.8638, 0.2, 0.8196], ["O", 0.2409, 0.8017, 0.7334], ["Zr", 0.9727, 0.4931, 0.8717], ["O", 0.9455, 0.6583, 0.7355], ["Ga", 0.1613, 0.1621, 0.6954], ["O", 0.9365, 0.8004, 0.794], ["O", 0.6799, 0.3332, 0.9628], ["O", 0.857, 0.5169, 0.9083], ["Ga", 0.0977, 0.6198, 0.7465], ["O", 0.5364, 0.3377, 0.8441], ["Ga", 0.1634, 0.5212, 0.9355], ["Zr", 0.5843, 0.6778, 0.7031], ["O", 0.5727, 0.1599, 0.9129], ["O", 0.7081, 0.0393, 0.8354], ["Ga", 0.7587, 0.551, 0.7503], ["O", 0.1731, 0.8435, 0.9619], ["O", 0.8411, 0.6778, 0.6695], ["O", 0.2878, 0.0308, 0.8525], ["O", 0.6876, 0.5124, 0.7899], ["Ga", 0.7464, 0.8009, 0.8812], ["Zr", 0.2625, 0.8196, 0.8722], ["Zr", 0.6311, 0.1818, 0.759], ["O", 0.3618, 0.2961, 0.9025], ["Ga", 0.8846, 0.038, 0.9348], ["O", 0.7671, 0.1571, 0.7282], ["Zr", 0.0465, 0.7154, 0.8123], ["Zr", 0.2818, 0.008, 0.7594], ["O", 0.8067, 0.8224, 0.7184], ["O", 0.836, 0.1681, 0.9583], ["O", 0.4325, 0.8798, 0.9085], ["O", 0.8839, 0.9189, 0.8509], ["O", 0.9848, 0.9912, 0.9619], ["O", 0.0052, 0.5013, 0.9606]]}, "definitions": "The barrier for holes is the channel's valence edge less the insulator's, and that for electrons is the insulator's conduction edge less the channel's. By our own rule, the glass's valence edge passes over one filled level for every 20 anions, which in oxides usually puts it 0.2 to 0.7 eV under the highest, and with nitrogen can put it further. Its conduction edge passes over up to as many empty levels that are spread over fewer than ten atoms.", "run_times": ["r²SCAN and HSE06 on the channel's crystal (8 atoms): 8 s on 16 vCPUs (Intel Xeon).", "melt, quench and vibrations of the glass with PET-MAD, 6 runs (112 atoms): 2,018 to 3,136 s each on 4 vCPUs (AMD EPYC).", "r²SCAN relaxation of the glass in the DFT code, 6 runs (112 atoms): 100 to 1,210 s each on 16 vCPUs (AMD EPYC, Intel Xeon).", "levels of the glass in the DFT code, once with HSE06 and twice with dielectric-dependent PBE0, 6 runs (112 atoms): 332 to 694 s each on 16 vCPUs (AMD EPYC, Intel Xeon).", "melt and quench of the insulator on the channel with PET-MAD, 10 runs (278 atoms): 1,293 to 3,552 s each on 16 vCPUs (AMD EPYC).", "r²SCAN relaxation of the stack in the DFT code, 10 runs (374 atoms): 189 to 308 s each on 16 vCPUs (AMD EPYC, Intel Xeon)."]}